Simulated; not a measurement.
{"formula": "Ba6Cu3N5", "space_group": "P4_2mc", "property": "spin–orbit splittings at the band edges", "method": {"name": "r²SCAN with spin–orbit coupling", "program": "dft", "known_error": "In our tests on 11 semiconductors with no atom heavier than tellurium, r²SCAN's split-off energies were typically 5% under the measured ones (in Carrier and Wei, arXiv:cond-mat/0403409), while its gaps are usually too narrow, and its spin splittings have had only one test against measurement (Sakano et al., arXiv:1205.3005)."}, "notes": ["The bands, and so the gap, were made self-consistent with spin–orbit coupling, with no atom moved."], "structure": {"cell": {"a": 9.062, "c": 7.675}, "sites": [["Ba", "2a", 0, 0, -0.011], ["Ba", "2c", 0, 0.5, 0], ["Ba", "8f", 0.2647, 0.3054, 0.6828], ["Cu", "2b", 0.5, 0.5, 0.4449], ["Cu", "4d", 0.3637, 0, 0.903], ["N", "2c", 0, 0.5, 0.5876], ["N", "4d", 0.2255, 0, 0.7235], ["N", "4e", 0.2966, 0.5, 0.9562]], "relaxed_in": "r²SCAN", "starting_structure": "a guess, made by putting other elements into another crystal's structure, and relaxing or resizing it with learned potentials"}, "values": {"r²SCAN_gap_without_the_coupling_eV": 0.62, "r²SCAN_gap_with_the_coupling_eV": 0.62, "valence_top_at": "M", "conduction_bottom_at": "Γ", "valence_spin_splitting_meV": 0, "valence_spin_splitting_coefficient_α_eV_Å": "under 0.05", "conduction_spin_splitting_meV": 0, "conduction_spin_splitting_coefficient_α_eV_Å": "under 0.05"}, "ground_state": {"method": "r²SCAN", "program": "dft", "energy_above_hull_meV_per_atom": 7, "magnetic_order": "none"}, "notes_on_the_results": {"notes": ["Without the coupling, neither edge is a threefold level that lies clear of the other bands, so no split-off energy is given.", "Spins at the valence edge: the band's two branches lie within 1 meV of each other. Near M they have no splitting that is linear in k, or one with a coefficient under 0.05 eV Å.", "Spins at the conduction edge: the band's two branches lie within 1 meV of each other. Near Γ they have no splitting that is linear in k, or one with a coefficient under 0.05 eV Å. The fit gives about 0.031, which is too small to be resolved here.", "The remaining notes are on the crystal's structure and ground state.", "At its size, the gap in r²SCAN is typically 20 to 40% too narrow, by our tests, and can be under half the real one."]}, "run_times": {"this_property": ["r²SCAN+SOC single point with band energies (28 atoms, 36 k-points, with a search for the band edges over many further k-points): 3.1 min on 16 vCPUs (AMD EPYC)."]}}